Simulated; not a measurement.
{"formula": "Y2Si2O7", "space_group": "C2/m", "property": "point defect", "of": {"defect": "Mg on Y's site"}, "method": {"name": "DD-RSH-CAM supercell at one k-point, with the atoms held where r²SCAN left them after a search in PBEsol, and corrected for its size", "program": "VASP 6.6.1, with our DFT code for the band gap and the permittivities, and pydefect 0.10.1 for the correction", "known_error": "Four deep acceptors' levels were 0.4 to 1.2 eV deeper than measured."}, "notes": ["Charges from +1 to −1 were calculated, in a supercell of 66 atoms whose images lie 9.5 Å apart. There, at one mean-value k-point, away from Γ, VASP relaxed eight defect structures with PBEsol, and then, with r²SCAN, the best at each charge that the defect held. A relaxation stops, often at its first step in the second functional, once it is predicted to gain under 4 meV more in the first or 8 meV in the second, and that gain is counted. One that runs out of steps may have up to 50 meV left. The size correction (after Kumagai and Oba) uses a static permittivity of 8.1 to 9.4 by axis.", "VASP then ran DD-RSH-CAM on four of the defect's structures and on the perfect cell, with the atoms held. Those are the states that were stable in r²SCAN or might become so, and the hybrid hasn't tested any other charge. The valence-band top is the perfect cell's highest level, moved by r²SCAN's step from its k-point to the true top, and the gap of 8.6 eV is DD-RSH-CAM's by our DFT code. DD-RSH-CAM's share of exact exchange falls from 100% at short range to 33% at long range, which is the inverse of the crystal's electronic permittivity, and is half way between at 0.3 Å.", "This Mg has no valence electron left to give once the defect's charge is −1, so at +1 the further holes are on the host's atoms, some of which may have formed a new bond. Only the nearest neighbours are listed, so longer bonds may be left out.", "The remaining notes are on the crystal's structure and ground state.", "The gap in r²SCAN is typically 20 to 30% too narrow, by our tests."], "caution": "Some of these results are doubtful; see the notes after them.", "values": {"host_band_gap_eV": 8.63, "stable_charges": [1, 0, -1], "further_charges_may_be_stable": true, "transition_levels": [{"charges": "+1/0", "above_valence_band_eV": 0.14, "below_conduction_band_eV": 8.49}, {"charges": "0/-1", "above_valence_band_eV": 2.49, "below_conduction_band_eV": 6.15}]}, "structure": {"cell": {"a": 6.884, "b": 8.992, "c": 4.732, "beta": 101.8}, "sites": [["Y", "4g", 0, 0.3065, 0], ["Si", "4i", 0.2179, 0, 0.4128], ["O", "2c", 0, 0, 0.5], ["O", "4i", 0.3798, 0, 0.7144], ["O", "8j", 0.2357, 0.1489, 0.2224]], "relaxed_in": "r²SCAN", "starting_structure": "a measured one from the Crystallography Open Database"}, "ground_state": {"method": "r²SCAN", "program": "our DFT code", "energy_above_hull_meV_per_atom": 0, "magnetic_order": "none"}, "notes_on_the_results": {"notes": ["As the Fermi level rises through the gap, the defect's charge goes from +1 to 0, then −1. (+1/0) lies 0.14 eV above the valence-band top and 8.49 eV below the conduction-band bottom. (0/−1) lies 2.49 eV above the valence-band top and 6.15 eV below the conduction-band bottom.", "Counting from the valence-band top, the study from r²SCAN's energies, in HSE06's gap of 6.6 eV, has (0/−1) at 1.67 eV. That puts (0/−1) 4.92 eV below HSE06's conduction-band bottom. That study's energy at a charge of 0 isn't plain r²SCAN's, whose self-interaction tends to spread a carrier. The trapped hole's energy is taken from its orbital, as calculated in the same structure without that carrier.", "At a charge of −1, it has 6 O at 2.13 to 2.27 Å, where Y had 6 O at 2.25 to 2.32 Å. At a charge of 0, with one unpaired electron and 83% of the atoms' spin on one O, it has 6 O at 2.08 to 2.33 Å, where Y had 6 O at 2.25 to 2.32 Å. At a charge of +1, it has 4 O at 1.97 to 2.01 Å, where Y had 6 O at 2.25 to 2.32 Å, and lies 0.7 Å off the site, and one O atom has moved 1.9 Å off its site.", "At a charge of +1, DD-RSH-CAM leaves a force of 2.0 eV/Å, net of any in the perfect cell, on an atom, so that state might gain up to some tenths of an eV by relaxing. With self-interaction taken out, the study in r²SCAN traps a hole 1.67 eV from the valence-band top, at a charge of 0. Methods can differ by half an eV or more on such a carrier, even on one structure.", "No starting structure put a second hole into the first one's distortion, so a state with two may lie lower than any here, which would deepen its level or add one.", "In the study in r²SCAN, the last hole at a charge of +1 is bound hardly more deeply, if at all, than one that traps itself in the perfect crystal, which gains 0.96 eV with its self-interaction avoided. So it may belong or pass to the host, and that charge may not be stable. In our tests on nine oxides of Zn, Cd or main-group metals, DD-RSH-CAM's gap was always wider than the measured one, by 0.7 eV on average. So this gap may be too wide, and levels may lie nearer one edge or both than is given."]}, "run_times": {"this_property": ["Our DFT code, r²SCAN DFPT permittivity and Born charges with their ground state (11 atoms, 75 k-points, 75-point k-mesh for the density and further k-points of its own for the field's response): 7 s on 16 vCPUs (AMD EPYC).", "Our DFT code, RPA@r²SCAN dielectric matrix at one q-point with its ground state (11 atoms, 3 k-points, 1,287 empty bands, 150 eV screening cutoff): 9 s on 16 vCPUs (AMD EPYC).", "Our DFT code, DD-RSH-CAM single point (11 atoms, 36 k-points): 20 s on 16 vCPUs (AMD EPYC).", "Our DFT code, DD-RSH-CAM's screened stand-in single point with band energies (11 atoms, 36 k-points, bands at 2 k-points): 28 s on 16 vCPUs (AMD EPYC).", "Our DFT code, r²SCAN single point (11 atoms, 75 k-points): 4 s on 4 vCPUs (AMD EPYC).", "Our DFT code, HSE06 single point with band energies (11 atoms, 36 k-points, bands at 2 k-points): 18 s on 16 vCPUs (AMD EPYC).", "Our DFT code, r²SCAN single point with band energies (11 atoms, 150 k-points, bands at 4 k-points): 4 s on 4 vCPUs (AMD EPYC).", "Our DFT code, r²SCAN DFPT Γ-point phonons, permittivity and Born charges with their ground state (11 atoms, 75 k-points, 75-point k-mesh for the density and further k-points of its own for the field's response): 20 s on 16 vCPUs (AMD EPYC).", "pydefect, finite-size charge corrections, 18 runs: 1 to 3 s each on 4 vCPUs (AMD EPYC), summing to 45 s.", "Its runs, timed or not, include those on the perfect crystal, and the semilocal search for the defect's structures."]}}